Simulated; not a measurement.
{"formula": "Cu3Au8Ga2", "space_group": "P2/m", "property": "optical response and colour of a metal", "method": {"name": "r²SCAN", "program": "dft", "known_error": "In our tests on 21 metals, its reflectance near 633 nm missed the measured one by 4 percentage points in the median, but by 19 to 28 in copper, TiN and AuAl₂, and in an earlier test by 38 in VN."}, "notes": ["The spectrum is that of independent particles, without local fields or spin–orbit coupling. The free electrons' damping isn't calculated, but taken as 0.1 eV. The transitions between bands are smeared by 0.1 eV, and their lifetimes, which would smooth peaks and dips, are left out.", "A reflectance is a flat surface's at normal incidence, and the colour is that of its mirror reflection in daylight. They and ε are means over polarisations. The film is free-standing and has that mean ε, and the sunlight is AM1.5G. The sphere is far smaller than the wavelength, and a value for a range is a mean over photon energy.", "r²SCAN puts the filled d bands of Cu and Au too high, so any transitions from them begin too low, in a true metal by some tenths of an eV.", "The lowest plasmon is taken as the first energy at which ε₁ rises through zero with an ε₂ under 2, or under 5 if that zero is sharp."], "values": {"unscreened_plasma_energy_of_free_electrons_eV": 6.66, "least_unscreened_plasma_energy_over_polarisations_eV": 6.21, "polarisation_of_plasmon_and_onset": "in the direction in which the crystal conducts best", "lowest_plasmon_eV": null, "interband_onset_eV": null, "reflectance_percent": {"450 nm": 58, "550 nm": 73, "633 nm": 83, "650 nm": 84}, "permittivity_at_633_nm": {"ε1": -17, "ε2": 7.5}, "interband_ε2": {"0.5 eV": 131, "0.75 eV": 65, "1 eV": 30, "1.25 eV": 18, "1.5 eV": 13, "2 eV": 6.7, "3 eV": 8.1, "5 eV": 4.5}, "plasmonic_quality_−ε1/ε2_at_633_nm": 2.2, "colour_CIELAB": {"L*": 89, "a*": 3, "b*": 13, "C*": 14}, "sunlight_absorbed_by_an_opaque_piece_percent": 20, "daylight_through_a_10_nm_film_percent": 40, "width_of_hyperbolic_range_eV": 0.0, "absorption_of_a_small_sphere_in_water_um2_per_um3": {"400 to 700 nm": 23, "700 to 1350 nm": 1.7}, "mean_interband_ε2_from_800_to_2500_nm": 44}, "structure": {"cell": {"a": 8.037, "b": 3.978, "c": 8.062, "beta": 119.35}, "sites": [["Cu", "1a", 0, 0, 0], ["Cu", "2n", 0.2366, 0.5, 0.2362], ["Au", "2m", 0.1246, 0, 0.3777], ["Au", "2m", 0.3785, 0, 0.1241], ["Au", "2n", 0.1331, 0.5, 0.8675], ["Au", "2n", 0.387, 0.5, 0.6124], ["Ga", "2m", 0.2557, 0, 0.7423]], "relaxed_in": "r²SCAN", "starting_structure": "a calculated one from the Alexandria database"}, "ground_state": {"method": "r²SCAN", "program": "dft", "energy_above_hull_meV_per_atom": 61, "magnetic_order": "none"}, "notes_on_the_results": {"notes": ["The free electrons' plasma energy is 6.66 eV (6.9 at 59° from a, 6.8 along b and 6.2 at 30° from c). The plasmon is given for light polarised in the direction in which the crystal conducts best. That polarisation's ε₁ first rises through zero at 8.77 eV, but with an ε₂ of 2.5 that is too damped to count as a plasmon. With such a loss a zero counts only if its width is under a fifth of its energy, and this one's width is more than that energy. That polarisation has no plasmon up to 22 eV.", "Up to 8 eV, the mean ε₂ of the transitions between bands has a local peak of 8.1 at 2.9 eV. For light polarised in the direction in which the crystal conducts best, the ε₂ of the transitions between bands is already over 1 at 0.3 eV, the lowest energy that is looked at, so no onset is given.", "At 633 nm, depending on the polarisation, the reflectance runs from 81 to 85%, a contrast of 3 points by the unrounded values.", "The absorption of a small sphere of it in water has no strong, clear peak between 0.5 and 5 eV, but rises to 98 μm² per μm³ by 5 eV. The sphere's plasmon needs ε₁ near −3.5 and a small ε₂.", "From 6.13 eV to 6.24 eV, ε₁ is negative for one polarisation and positive for another. But to count as hyperbolic it has to be larger in size than ε₂ in both, and no such range is 0.05 eV wide. Within that stretch it comes nearest at 6.16 eV, where ε is −0.62 + 3.7i at 59° from c and 0.01 + 3.9i at 30° from a.", "The remaining notes are on the crystal's structure and ground state.", "The crystal's structure is within 0.1 Å of space group Cmmm."]}, "run_times": {"this_property": ["r²SCAN single point with independent-particle optics (13 atoms, 256 k-points, 128-point k-mesh for the optics, 189 bands, k·p interpolation between the k-points): 1.8 min on 16 vCPUs (Intel Xeon)."]}}